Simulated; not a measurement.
{"formula": "C13H13N5S", "space_group": "P-1", "property": "refractive index and optical absorption", "method": {"name": "r²SCAN+rVV10 by independent particles, moved to HSE06's gap, without excitons, local fields, phonons or spin–orbit coupling", "program": "dft", "known_error": "In our tests on three crystals of molecules or rare-gas atoms the refractive index was 6 to 9% too high, partly because their relaxed cells are denser than the measured ones."}, "notes": ["Local fields, which are strong in a molecule or a molecular ion, would lower the index most along its bonds, and can halve the birefringence.", "The onsets rest on HSE06's gap, which is too narrow in such crystals, and leave out excitons, which lower a real edge and so take back much of that error, or reverse it. In our two tests, that gap lay 0.3 and 0.4 eV above the measured edge of absorption.", "Coordinates of k are in the reciprocal axes of the conventional cell.", "The remaining notes are on the crystal's structure and ground state.", "In a crystal of molecules, the gap in r²SCAN+rVV10 was typically 35 to 45% narrower than by G₀W₀ in our tests."], "values": {"refractive_index_at_long_wavelengths": 1.83, "electronic_permittivity": 3.33, "refractive_index_at_589_nm": 1.89, "refractive_index_at_589_nm_by_polarisation": {"at 30° from a": 1.54, "at 20° from b": 2.0, "perpendicular to the ab plane": 2.09}, "birefringence_at_long_wavelengths": 0.478, "birefringence_at_589_nm": 0.547, "abbe_number": 16, "onset_of_direct_absorption_at_1_per_μm_eV": 3.67, "onset_above_band_gap_eV": 0.07, "onset_of_direct_absorption_at_10_per_μm_eV": 3.77, "direct_absorption_at_589_nm_per_μm": 0, "efficiency_of_an_ideal_solar_cell_0.5_μm_thick_by_direct_absorption_percent": 0.6}, "structure": {"cell": {"a": 7.452, "b": 7.724, "c": 11.913, "alpha": 76.22, "beta": 75.11, "gamma": 79.78}, "sites": [["C", "2i", 0.0509, 0.0681, 0.1654], ["C", "2i", 0.0582, 0.1503, 0.2564], ["C", "2i", 0.1032, 0.16, 0.0497], ["C", "2i", 0.1179, 0.3176, 0.2287], ["C", "2i", 0.174, 0.3965, 0.1085], ["C", "2i", 0.193, 0.2911, 0.536], ["C", "2i", 0.2047, 0.3101, 0.6515], ["C", "2i", 0.3042, 0.7281, 0.3527], ["C", "2i", 0.3127, 0.6517, 0.9677], ["C", "2i", 0.3775, 0.6776, 0.7593], ["C", "2i", 0.3836, 0.8153, 0.951], ["C", "2i", 0.4429, 0.8393, 0.7395], ["C", "2i", 0.4457, 0.9087, 0.8377], ["H", "2i", 0.0052, 0.9367, 0.1846], ["H", "2i", 0.0176, 0.0839, 0.3485], ["H", "2i", 0.0467, 0.3139, 0.5293], ["H", "2i", 0.0988, 0.1057, 0.9746], ["H", "2i", 0.1247, 0.3873, 0.296], ["H", "2i", 0.2508, 0.1554, 0.5224], ["H", "2i", 0.2726, 0.3878, 0.4677], ["H", "2i", 0.2597, 0.6114, 0.1479], ["H", "2i", 0.2598, 0.4671, 0.888], ["H", "2i", 0.3705, 0.6118, 0.6901], ["H", "2i", 0.3845, 0.8637, 0.0289], ["H", "2i", 0.4932, 0.9114, 0.6502], ["H", "2i", 0.497, 0.0369, 0.8233], ["N", "2i", 0.1651, 0.3203, 0.0211], ["N", "2i", 0.2106, 0.3248, 0.7447], ["N", "2i", 0.2455, 0.5595, 0.0781], ["N", "2i", 0.3029, 0.6821, 0.2656], ["N", "2i", 0.3135, 0.5889, 0.8708], ["S", "2i", 0.302, 0.7894, 0.4747]], "relaxed_in": "r²SCAN+rVV10", "starting_structure": "a measured one from the Crystallography Open Database"}, "ground_state": {"method": "r²SCAN+rVV10", "program": "dft", "energy_above_hull_meV_per_atom": 201, "magnetic_order": "none"}, "notes_on_the_results": {"notes": ["Every transition is moved up by 0.80 eV, which makes the least direct gap 3.67 eV, as in HSE06. The band gap in HSE06 is 3.60 eV, and without phonons nothing is absorbed between the two.", "The transition across r²SCAN+rVV10's least direct gap, at a point near k = (−0.02, 0.11, 0.13), is forbidden or nearly so: its Kane energy 2|p|²/m is under 0.01 eV. The first transition at that point whose mean Kane energy is 1 eV or more lies 0.90 eV higher.", "Some polarisation reaches 1 per μm at 3.67 eV, and at 3.94 eV all of them do, a spread of 0.27 eV. The first polarisation lies nearly perpendicular to the ab plane and the last at 17° from a, 89° apart.", "Up to 11 eV, the mean ε₂, smoothed by 0.1 eV, has 5 peaks, of which the lowest in energy and the most prominent are 3.0 at 4.3 eV, 2.0 at 5.1 eV, 5.1 at 6.6 eV and 2.9 at 9.0 eV."]}, "run_times": {"this_property": ["HSE06 single point with band energies (64 atoms, 18 k-points, bands at 9 k-points): 80 s on 32 vCPUs (Intel Xeon).", "r²SCAN+rVV10 single point with independent-particle optics (64 atoms, 32 k-points, 251 bands, k·p interpolation between the k-points): 42 s on 16 vCPUs (AMD EPYC).", "r²SCAN+rVV10 single point with independent-particle optics (64 atoms, 32 k-points, 1 k-point for the optics, 90 empty bands): 63 s on 16 vCPUs (Intel Xeon).", "Together these used 71 vCPU-minutes."]}}